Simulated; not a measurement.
{"material": "amorphous Zr₇₆Y₂₄ oxide", "family": "amorphous high-κ oxides", "design": {"base": "Zr", "second": "Y", "second_percent": 24, "third": null, "third_percent": 0, "fourth": null, "fourth_percent": 0, "nitrogen": 0}, "nominal_atomic_percent": {"O": 65.28, "Y": 8.33, "Zr": 26.39}, "method": "One cell of this glass, which learned potentials quenched from the melt and DFT then relaxed. One cell's values scatter about the glass's. Springs kept the hot anions from pairing. So fast a quench leaves more disorder than a real glass has, and the composition may really crystallise or unmix. VASP then calculated the cells in r²SCAN+rVV10 at one k-point, without spin. A cell counts as relaxed if no force is over 0.15 eV/Å. A learned potential proposes how the ions follow a strain or a field, and directions in which it slides are pinned. That can leave one cell's modulus a fifth too high. The moduli are Voigt's averages, an upper bound. Neighbours are counted within 1.32 times the cation's usual distance to its three nearest anions, and their means are over the cations. The mean bond length averages each kind of bond's median. The formation energy is from the elements' crystals and molecules, whose runs had their own cutoff and k-meshes, with no correction. The electrons' responses are plain r²SCAN's. The spectrum is of independent electrons on a finer mesh, with the empty bands raised by HSE06's shift. Tauc's line is fitted where α is 30,000 to 200,000 per cm, and no gap is given where it ends well below the cells' lowest transitions. The index is at 633 nm, from ε∞ in a finite field, with that spectrum's dispersion.", "check_against_measurements": {"summary": "Against measurements on dense films and bulk glasses of oxides and oxynitrides, this method's mean error, and its root-mean-square error in a change, were: density 1% low and 5% (45 cases); Young's modulus 18% low and 21% (29 cases); index 1% high and 3% (34 cases); dielectric constant κ 3% low and 37% (76 cases); Tauc gap 13% low and 23% (31 cases, and 1 with no value). Over amorphous materials of all sorts, they were 1% high and 2% for 50 bond lengths, and 1% high and 13% for 53 coordination numbers. No formation energy or thermal conductivity was compared.", "properties": {"density": {"bar": "met", "least_change_taken_as_resolved": "12%"}, "Young's modulus": {"bar": "missed, with an error in a change of 21% (23% among films), against a bar of 11% and 64% for predicting no change", "least_change_taken_as_resolved": "26%"}, "refractive index": {"bar": "missed, with an error in a change of 4.1% among films, against a bar of 3.5% and 19% for predicting no change", "least_change_taken_as_resolved": "7%"}, "dielectric constant κ": {"bar": "missed, with an error in a change of 37% (45% among films), against a bar of 15% and 90% for predicting no change", "least_change_taken_as_resolved": "57%"}, "Tauc gap": {"bar": "missed, with an error in a change of 23%, against a bar of 9% and 39% for predicting no change", "least_change_taken_as_resolved": "26%"}, "mean bond length": {"bar": "missed, with an error in a change of 2.7% among films, against a bar of 2% and 22% for predicting no change", "least_change_taken_as_resolved": "4%"}, "mean coordination number": {"bar": "missed, with an error in a change of 13% (15% among films), against a bar of 10% and 69% for predicting no change", "least_change_taken_as_resolved": "17%"}}}, "known_limit": "In the comparison with measurements, five of nine films with much La or Zr had a calculated κ of 1.6 to 1.8 times the measured one, though two of LaLuO₃ had a third too little. So a rise in κ that comes from adding either may not be real.", "atoms_in_the_cell": {"O": 64, "Y": 8, "Zr": 26}, "density_g_per_cm3": 5.552, "youngs_modulus_gpa": 125.881, "mean_coordination": 6.706, "mean_bond_length_angstrom": 2.187, "formation_energy_ev_per_atom": -3.717, "static_dielectric_constant": 26.081, "refractive_index": 2.169, "tauc_gap_ev": 5.083, "bulk_modulus_gpa": 106.387, "shear_modulus_gpa": 48.312, "electronic_dielectric_constant": 4.546, "hse06_gap_between_levels_at_gamma_ev": 4.974, "failures": [], "structure_from_the_learned_potential": {"cubic_cell_side_angstrom": 10.737, "positions_angstrom": {"O": [[6.035, 7.859, 2.503], [6.409, 6.214, 4.585], [6.851, 10.632, 2.87], [10.56, 9.55, 8.5], [1.802, 9.057, 6.503], [8.283, 8.161, 9.513], [9.569, 1.012, 5.074], [3.862, 1.894, 5.49], [1.885, 3.456, 8.228], [2.51, 2.418, 2.417], [9.56, 1.202, 9.534], [6.194, 2.637, 2.228], [3.927, 9.303, 9.151], [7.699, 1.868, 7.51], [0.734, 5.396, 10.289], [4.622, 0.713, 0.865], [8.821, 6.072, 0.111], [0.442, 8.328, 1.342], [1.337, 7.022, 4.125], [10.134, 4.419, 6.487], [1.332, 5.913, 6.424], [6.087, 6.416, 10.483], [3.834, 6.35, 7.521], [5.008, 1.64, 8.439], [8.139, 3.271, 0.723], [9.898, 6.603, 8.19], [1.483, 0.739, 5.126], [5.887, 9.269, 0.394], [9.094, 6.078, 4.388], [1.854, 7.647, 9.251], [9.322, 9.331, 4.118], [0.355, 4.714, 2.353], [7.302, 2.088, 4.918], [8.696, 7.906, 2.059], [7.145, 4.227, 6.486], [7.055, 1.024, 10.252], [9.529, 3.494, 4.229], [8.645, 9.965, 0.538], [6.498, 6.932, 7.358], [4.001, 4.761, 10.308], [1.411, 3.509, 4.824], [6.901, 8.856, 4.952], [6.792, 5.453, 2.204], [4.366, 8.63, 6.357], [2.816, 2.257, 10.405], [0.99, 10.724, 2.444], [2.273, 0.783, 7.849], [5.852, 0.206, 5.959], [6.426, 3.937, 9.464], [0.437, 2.825, 0.341], [9.303, 1.077, 2.366], [1.431, 0.055, 10.264], [4.172, 0.487, 3.333], [0.005, 1.824, 7.219], [6.564, 9.883, 8.573], [4.498, 3.808, 7.134], [4.363, 4.386, 2.161], [3.635, 8.578, 3.753], [9.455, 4.012, 9.044], [3.203, 6.584, 1.658], [3.148, 9.415, 1.322], [5.344, 3.764, 4.669], [8.43, 9.941, 6.815], [3.903, 5.987, 4.84]], "Y": [[7.894, 5.923, 8.722], [7.459, 4.234, 4.001], [10.509, 7.578, 10.077], [2.299, 4.269, 1.083], [3.956, 7.014, 9.599], [10.595, 10.178, 6.185], [0.355, 1.976, 3.445], [3.562, 10.406, 5.291]], "Zr": [[4.411, 2.549, 3.355], [6.022, 4.414, 0.712], [8.006, 2.628, 9.343], [0.192, 5.216, 4.623], [9.887, 9.75, 2.136], [8.589, 10.164, 8.992], [0.791, 1.791, 9.312], [4.88, 6.24, 3.1], [7.723, 0.059, 4.81], [7.559, 1.212, 1.478], [0.429, 5.149, 8.082], [1.993, 2.302, 6.31], [4.983, 9.675, 2.247], [9.122, 2.702, 6.187], [6.248, 8.917, 6.848], [2.523, 0.662, 1.171], [5.382, 5.479, 6.3], [2.087, 7.994, 2.455], [7.333, 7.855, 0.581], [2.717, 7.264, 5.907], [5.189, 0.042, 9.753], [9.942, 4.462, 0.652], [1.983, 9.578, 8.596], [7.914, 7.56, 3.839], [5.821, 2.303, 6.431], [3.876, 3.26, 8.975]]}}, "structure_relaxed_by_dft": {"cubic_cell_side_angstrom": 10.71, "positions_angstrom": {"O": [[6.047, 7.814, 2.416], [6.319, 6.152, 4.588], [6.867, 10.629, 2.835], [10.57, 9.577, 8.289], [1.881, 9.051, 6.521], [8.13, 8.091, 9.181], [9.624, 0.96, 5.243], [3.892, 1.819, 5.409], [1.997, 3.588, 8.411], [2.445, 2.397, 2.468], [9.582, 1.261, 9.419], [6.173, 2.724, 2.36], [3.96, 9.339, 8.999], [7.751, 1.747, 7.528], [0.677, 5.403, 10.223], [4.707, 0.727, 0.846], [8.797, 6.158, 0.01], [0.445, 8.147, 1.337], [1.312, 7.18, 4.251], [9.724, 4.673, 6.366], [1.32, 5.686, 6.42], [6.069, 6.333, 10.391], [3.825, 6.288, 7.627], [5.034, 1.588, 8.396], [8.139, 3.306, 0.752], [10.026, 6.589, 8.106], [1.503, 0.764, 5.289], [5.904, 9.173, 0.293], [9.026, 6.037, 4.199], [1.876, 7.78, 9.297], [9.299, 9.267, 4.051], [0.344, 4.859, 2.367], [7.332, 2.089, 4.951], [8.599, 7.976, 1.988], [6.974, 4.144, 6.778], [7.19, 0.904, 10.358], [9.509, 3.417, 4.187], [9.076, 9.592, 0.154], [6.442, 6.861, 7.224], [3.933, 4.833, 10.395], [1.371, 3.488, 4.857], [6.833, 8.818, 4.875], [6.826, 5.491, 2.199], [4.361, 8.536, 6.268], [2.857, 2.26, 10.481], [1.101, 10.462, 2.569], [2.23, 0.944, 7.926], [5.85, 0.175, 5.894], [6.12, 3.605, 9.648], [0.412, 2.92, 0.375], [9.329, 0.973, 2.301], [1.42, 0.08, 10.314], [4.071, 0.466, 3.226], [0.114, 2.52, 7.339], [6.593, 9.98, 8.433], [4.239, 3.658, 7.088], [4.298, 4.431, 2.298], [3.833, 8.48, 3.619], [9.249, 4.071, 9.033], [3.124, 6.606, 1.684], [3.215, 9.356, 1.229], [5.356, 3.723, 4.774], [8.419, 9.769, 6.675], [3.793, 5.965, 4.904]], "Y": [[7.995, 5.95, 8.43], [7.411, 4.222, 3.935], [10.477, 7.64, 9.948], [2.243, 4.315, 1.129], [3.902, 7.071, 9.712], [10.567, 9.798, 5.931], [0.383, 1.837, 3.588], [3.547, 10.323, 5.225]], "Zr": [[4.343, 2.559, 3.421], [5.876, 4.523, 0.763], [7.921, 2.597, 9.349], [0.144, 5.218, 4.58], [9.901, 9.641, 2.013], [8.623, 10.175, 8.836], [0.833, 1.878, 9.378], [4.75, 6.379, 3.169], [7.735, 0.033, 4.821], [7.519, 1.399, 1.575], [0.324, 4.882, 8.017], [2.132, 2.434, 6.406], [5.056, 9.635, 2.188], [9.09, 2.751, 6.194], [6.236, 8.838, 6.803], [2.616, 0.649, 1.226], [5.28, 5.376, 6.316], [2.051, 8.082, 2.486], [7.392, 7.775, 0.393], [2.657, 7.16, 6.1], [5.249, 0.005, 9.703], [9.895, 4.573, 0.673], [1.974, 9.668, 8.583], [7.804, 7.509, 3.736], [5.789, 2.229, 6.452], [3.971, 3.258, 9.081]]}}, "run_times": ["melt and quench on the learned potential PET-MAD-S 1.6 (with VASP's single points, to correct its pressure), 6 runs (98 atoms): 3,206 to 6,811 s each on 4 vCPUs (Intel Xeon).", "r²SCAN+rVV10 relaxation in VASP, 6 runs (98 atoms): 372 to 3,156 s each on 16 vCPUs (AMD EPYC, Intel Xeon).", "r²SCAN response to a field in VASP, 4 runs (98 atoms): 1,116 to 2,721 s each on 16 vCPUs (AMD EPYC, Intel Xeon).", "r²SCAN+rVV10 force constants in VASP, 4 runs (98 atoms): 499 to 689 s each on 16 vCPUs (AMD EPYC, Intel Xeon).", "r²SCAN+rVV10 elastic constants in VASP, 6 runs (98 atoms): 729 to 1,443 s each on 16 vCPUs (AMD EPYC, Intel Xeon).", "HSE06 levels in VASP, 4 runs (98 atoms): 281 to 346 s each on 16 vCPUs (AMD EPYC).", "r²SCAN optical spectrum in VASP, 4 runs (98 atoms): 535 to 1,282 s each on 16 vCPUs (AMD EPYC, Intel Xeon)."]}